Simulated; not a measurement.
{"formula": "LuCu2", "space_group": "Imma", "property": "surface energy and work function", "of": {"face": "(0 0 1)", "termination": "Lu, with 2 Cu at 0.84 Å beneath it as cut"}, "method": {"name": "r²SCAN on a slab", "program": "dft", "known_error": "In our r²SCAN tests, work functions were 0.2 eV too low on average and up to 0.7 (37 faces of 16 crystals), and five elements' mean surface energies within 21% of measurement; compounds' are untested."}, "notes": ["The surface stress is rough: in our test on one face of a metal, it went from 0.8 to 1.9 N/m with the mesh and the thickness.", "The cut breaks 43.0 Lu–Cu (2.91 to 3.02 Å), 7.2 Cu–Cu (2.45 Å) and 7.2 Lu–Lu (3.37 Å) bonds per nm², for the two new faces together.", "The slab is bare and stoichiometric. A learned potential (PET-OMat) chose its cut and starting positions, from which r²SCAN relaxed it. A reconstruction may have been missed, and no other thickness was tried."], "caution": "The crystal's structure or ground state is in some doubt; see the notes after the results.", "structure": {"cell": {"a": 4.231, "b": 6.594, "c": 7.133}, "sites": [["Lu", "4e", 0, 0.25, 0.0474], ["Cu", "8h", 0, 0.0533, 0.6648]], "relaxed_in": "r²SCAN", "starting_structure": "a calculated one from the Materials Project", "slab": {"atoms": 24, "thickness_A": 14.3, "surface_cell": {"a": 4.23, "b": 6.59, "gamma": 90.0}}}, "values": {"surface_energy_J_per_m2": 1.67, "work_function_eV": 2.97, "tensile_surface_stress_averaged_over_directions_N_per_m": 1.3, "outer_atoms_move_out_from_slab_middle_A": {"Lu": -0.22}}, "ground_state": {"method": "r²SCAN", "program": "dft", "energy_above_hull_meV_per_atom": 0, "magnetic_order": "none"}, "notes_on_the_results": {"notes": ["Another cut of this face gives 1.59 J/m².", "The remaining notes are on the crystal's structure and ground state.", "Learned potentials relaxed some other structures of this formula and put them higher, and DFT didn't calculate them, so one may still be lower."]}, "run_times": {"this_property": ["The learned potential PET-OMat, first guess at the structure, which DFT may not use (6 atoms): 7 s on 4 vCPUs (AMD EPYC).", "The learned potential PET-OMat, screening and relaxations of candidate slabs, 3 runs (at most 112 atoms): from 28 s (1 face) to 1.7 min (12 faces) on 16 vCPUs (AMD EPYC), summing to 2.8 min.", "r²SCAN relaxation in a fixed cell, 5 runs (cell with vacuum, 4 steps): from 38 s to 60 s (both of those: 24 atoms, 54 k-points) on 16 vCPUs, summing to 3.9 min.", "r²SCAN single point, 8 runs: from 26 s (6 atoms, 2,178 k-points) to 94 s (24 atoms, 121 k-points, cell with vacuum) on 16 vCPUs (Intel Xeon), summing to 7.8 min.", "Together these used 3.9 vCPU-hours.", "These runs were for 5 cuts of its faces together."]}}